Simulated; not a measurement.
{"formula": "BaCu2Sn", "space_group": "R-3m", "property": "band gap", "method": {"name": "HSE06, without phonons or spin–orbit coupling", "program": "dft", "known_error": "In our tests HSE06 closed several narrow gaps, of up to 0.3 eV, and an optical one of 0.75 eV. A zero can also be false where the real crystal has a lower symmetry."}, "values": {"band_gap_eV": 0.0, "band_gap_with_spin_orbit_eV": null}, "structure": {"cell": {"a": 4.506, "c": 16.961}, "sites": [["Ba", "3a", 0, 0, 0], ["Cu", "6c", 0, 0, 0.1876], ["Sn", "3b", 0, 0, 0.5]], "relaxed_in": "r²SCAN", "starting_structure": "a calculated one from the Alexandria database"}, "ground_state": {"method": "r²SCAN", "program": "dft", "energy_above_hull_meV_per_atom": 135, "band_gap_eV": 0.0, "band_gap_with_spin_orbit_eV": 0.0, "magnetic_order": "none"}, "notes_on_the_results": {"notes": ["HSE06 with spin–orbit coupling wasn't run, since so plain a metal would have no gap with it either."]}, "run_times": {"this_property": ["HSE06 single point with band energies (4 atoms, 196 k-points, bands at 8 k-points): 12 s on 16 vCPUs (AMD EPYC)."]}}